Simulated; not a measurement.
{"formula": "Hf4BN3", "space_group": "Pm-3m", "property": "surface energy and work function", "of": {"face": "(1 1 0)", "termination": "half a plane of Hf2N2, with Hf2BN at 1.62 Å beneath it as cut"}, "method": {"name": "r²SCAN on a slab", "program": "dft", "known_error": "In our r²SCAN tests, work functions were 0.2 eV too low on average and up to 0.7 (37 faces of 16 crystals), and five elements' mean surface energies within 21% of measurement; compounds' are untested."}, "notes": ["The surface stress is rough: in our test on one face of a metal, it went from 0.8 to 1.9 N/m with the mesh and the thickness.", "The cut leaves half of one plane on each side, and a face that ends in a whole plane can have very different values.", "The cut breaks 46.9 Hf–Hf (3.25 Å), 20.1 Hf–N (2.30 Å) and 6.7 Hf–B (2.30 Å) bonds per nm², for the two new faces together.", "The slab is bare and stoichiometric. A learned potential (PET-OMat) chose its cut and starting positions, from which r²SCAN relaxed it. A reconstruction may have been missed, and no other thickness was tried.", "The values leave out spin–orbit coupling."], "structure": {"cell": {"a": 4.592}, "sites": [["Hf", "1a", 0, 0, 0], ["Hf", "3c", 0, 0.5, 0.5], ["B", "1b", 0.5, 0.5, 0.5], ["N", "3d", 0.5, 0, 0]], "relaxed_in": "r²SCAN", "starting_structure": "a calculated one, made by putting other elements into a structure from the Materials Project or the Crystallography Open Database and relaxing it with the learned potential PET-OMat", "slab": {"atoms": 32, "thickness_A": 13.0, "surface_cell": {"a": 4.59, "b": 6.49, "gamma": 90.0}}}, "values": {"surface_energy_J_per_m2": 2.48, "work_function_eV": 2.53, "tensile_surface_stress_averaged_over_directions_N_per_m": 1.7, "outer_atoms_move_out_from_slab_middle_A": {"Hf": -0.19, "N": -0.17}}, "ground_state": {"method": "r²SCAN", "program": "dft", "energy_above_hull_meV_per_atom": 0, "magnetic_order": "none"}, "run_times": {"this_property": ["The learned potential PET-OMat, first guess at the structure, which DFT may not use (8 atoms): 10 s on 4 vCPUs (AMD EPYC).", "The learned potential PET-OMat, screening and relaxations of candidate slabs, 3 runs (at most 112 atoms): from 24 s (1 face) to 41 s (7 faces) on 16 vCPUs, summing to 92 s.", "r²SCAN relaxation in a fixed cell (24 atoms, 64 k-points, cell with vacuum, 6 steps): 99 s on 4 vCPUs (Intel Xeon 6975P-C).", "r²SCAN relaxation in a fixed cell, 3 runs (cell with vacuum, 6 steps): from 59 s (32 atoms, 48 k-points) to 1.7 min (40 atoms, 32 k-points) on 16 vCPUs (AMD EPYC), summing to 4.2 min.", "r²SCAN single point, 4 runs: from 17 s (8 atoms, 2,160 k-points) to 2.9 min (24 atoms, 144 k-points, cell with vacuum) on 4 vCPUs (Intel Xeon), summing to 6.0 min.", "r²SCAN single point, 3 runs (cell with vacuum): from 60 s (32 atoms, 108 k-points) to 89 s (40 atoms, 72 k-points) on 16 vCPUs (AMD EPYC), summing to 3.9 min.", "Together these used 3.1 vCPU-hours.", "These runs were for 4 cuts of its faces together."]}}